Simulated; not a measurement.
{"formula": "Ir2Al3", "space_group": "P-3m1", "property": "Bader charges", "method": {"name": "r²SCAN, with Bader's analysis of the density", "program": "our DFT code", "known_error": "In our tests on over 100 crystals, our DFT code's and VASP's mean charges of an element differed by 0.01 e in the median, and by about 0.3 e at most, in perchlorates, where our DFT code's match a calculation with all the electrons."}, "notes": ["A Bader charge is not an oxidation state: in a salt it's usually smaller, and in an alloy it also counts how the atoms share the space.", "Our own script averages the atoms' charges, and gives any maximum of the density on a bond between two like atoms of a non-metal or metalloid to those atoms.", "Electrons between the atoms, as in an electride, count as an atom's unless the density has a maximum there.", "The values leave out spin–orbit coupling."], "values": {"mean_charges_e": {"Ir": -3.16, "Al": 2.11}, "mean_basin_volumes_Å3": {"Ir": 30.2, "Al": 5.7}}, "structure": {"cell": {"a": 4.18, "c": 5.119}, "sites": [["Ir", "2d", "1/3", "2/3", 0.1561], ["Al", "1a", 0, 0, 0], ["Al", "2d", "1/3", "2/3", 0.6416]], "relaxed_in": "r²SCAN", "starting_structure": "a calculated one from the Alexandria database"}, "ground_state": {"method": "r²SCAN", "program": "our DFT code", "energy_above_hull_meV_per_atom": 93, "magnetic_order": "none"}, "run_times": {"this_property": ["Our DFT code, r²SCAN single point with Bader charges (5 atoms, 1,152 k-points): 13 s on 4 vCPUs (Intel Xeon)."]}}